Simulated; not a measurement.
{"series": "Mn between the atoms in different crystals, at a charge of +1, as a scatterer of heat", "what_changes": "the host, in order of its own conductivity", "about": "These values are gathered from the members' own records, and the series may have further members that aren't given here. A pair of members is compared in the methods that have both. The methods disagree on it if two put it in opposite orders, each by more than any stated margin, and it's otherwise too close to tell if one is within that margin. Signs are counted likewise. A percentage is null where the mean size is within the margin. Agreement between methods doesn't show that they're right.", "quantities": [{"quantity": "the thermal resistivity that 1e20 defects per cm³ add at 300 K, in m K/kW", "methods_and_checks": ["Each value is from VASP's force constants in that method, our T-matrix for one defect, and phono3py's Boltzmann equation, with our own sum over the three lowest branches. HSE06 and PBEsol take part of their force constants from r²SCAN, so the three aren't independent. Scattering by free carriers is left out, and for dopants that give them the measured added resistivity is typically four times r²SCAN's. For other impurities r²SCAN's is typically off by a factor of 1.6, either way. Both missed our pass mark of 1.5. Defects nearly always lower the conductivity, so the tally of signs says little here."], "members": [{"member": "AlN", "r²SCAN": 2.67, "HSE06": 2.71, "PBEsol": 2.92}, {"member": "4H-SiC", "r²SCAN": 2.45, "HSE06": 2.33, "PBEsol": 2.54}, {"member": "3C-SiC", "r²SCAN": 2.15, "HSE06": 2.05, "PBEsol": 2.28}, {"member": "diamond", "note": "It's rough in PBEsol, for a reason that its own record gives.", "r²SCAN": 2.9, "HSE06": 2.71, "PBEsol": 3.0}], "agreement": {"all methods": {"on_each_member's_sign": {"agree": 4, "disagree": 0}, "on_each_pair's_order": {"agree": 5, "disagree": 0, "too_close_to_tell": 1}}, "HSE06 against r²SCAN": {"on_each_member's_sign": {"agree": 4, "disagree": 0}, "on_each_pair's_order": {"agree": 5, "disagree": 0, "too_close_to_tell": 1}, "mean_difference": -0.0925, "mean_absolute_difference_as_percent_of_the_mean_size": 4.4, "mean_absolute_difference_in_changes_between_members_as_percent_of_their_mean_size": 28.7}, "PBEsol against r²SCAN": {"on_each_member's_sign": {"agree": 4, "disagree": 0}, "on_each_pair's_order": {"agree": 6, "disagree": 0}, "mean_difference": 0.142, "mean_absolute_difference_as_percent_of_the_mean_size": 5.6, "mean_absolute_difference_in_changes_between_members_as_percent_of_their_mean_size": 20.6}}}, {"quantity": "the fall in the conductivity, as a mean over directions, at 300 K with 1e20 defects per cm³, in per cent", "methods_and_checks": ["Each value is from VASP's force constants in that method, our T-matrix for one defect, and phono3py's Boltzmann equation, with our own sum over the three lowest branches. HSE06 and PBEsol take part of their force constants from r²SCAN, so the three aren't independent. Scattering by free carriers is left out, and for dopants that give them the measured added resistivity is typically four times r²SCAN's. For other impurities r²SCAN's is typically off by a factor of 1.6, either way. Both missed our pass mark of 1.5. Defects nearly always lower the conductivity, so the tally of signs says little here."], "members": [{"member": "AlN", "r²SCAN": 47.6, "HSE06": 47.5, "PBEsol": 47.3}, {"member": "4H-SiC", "r²SCAN": 50.2, "HSE06": 51.4, "PBEsol": 51.2}, {"member": "3C-SiC", "r²SCAN": 50.6, "HSE06": 51.4, "PBEsol": 51.4}, {"member": "diamond", "note": "It's rough in PBEsol, for a reason that its own record gives.", "r²SCAN": 86.7, "HSE06": 87.2, "PBEsol": 87.0}], "agreement": {"margin": 1.0, "all methods": {"on_each_member's_sign": {"agree": 4, "disagree": 0}, "on_each_pair's_order": {"agree": 5, "disagree": 0, "too_close_to_tell": 1}}, "HSE06 against r²SCAN": {"on_each_member's_sign": {"agree": 4, "disagree": 0}, "on_each_pair's_order": {"agree": 5, "disagree": 0, "too_close_to_tell": 1}, "mean_difference": 0.6, "mean_absolute_difference_as_percent_of_the_mean_size": 1.1, "mean_absolute_difference_in_changes_between_members_as_percent_of_their_mean_size": 3.6}, "PBEsol against r²SCAN": {"on_each_member's_sign": {"agree": 4, "disagree": 0}, "on_each_pair's_order": {"agree": 5, "disagree": 0, "too_close_to_tell": 1}, "mean_difference": 0.45, "mean_absolute_difference_as_percent_of_the_mean_size": 1.0, "mean_absolute_difference_in_changes_between_members_as_percent_of_their_mean_size": 3.7}}}]}